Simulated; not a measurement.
{"formula": "CrIr2Al8", "space_group": "Immm", "property": "altermagnetism and spin splitting", "method": {"name": "r²SCAN", "program": "dft", "known_error": "Its classing of a given order agreed with a second analysis for all 137 antiferromagnets in our tests, so it is as sure as the calculated order and structure."}, "notes": ["The values leave out spin–orbit coupling.", "The remaining notes are on the crystal's structure and ground state.", "r²SCAN puts the magnetic metals Cr, Fe and Co too low in energy beside many of their compounds, so one that has been made can seem unstable, most of all where that element is among its competing phases.", "r²SCAN can give a metal moments that are too large, or that the real one lacks, and can choose the wrong order."], "structure": {"cell": {"a": 4.028, "b": 7.409, "c": 10.863}, "sites": [["Cr", "2a", 0, 0, 0], ["Ir", "4i", 0, 0, 0.2983], ["Al", "4h", 0, 0.1877, 0.5], ["Al", "4j", 0.5, 0, 0.1438], ["Al", "8l", 0, 0.2785, 0.1583]], "relaxed_in": "r²SCAN", "starting_structure": "a calculated one from the Alexandria database"}, "values": {"is_altermagnet": false, "largest_spin_moment_within_a_sphere_μB": 1.33}, "ground_state": {"method": "r²SCAN", "program": "dft", "energy_above_hull_meV_per_atom": 32, "magnetic_order": "antiferromagnetic"}, "notes_on_the_results": {"notes": ["In the calculated order, spins are parallel out to 4.03 Å, and opposed in all of the Cr–Cr pairs at 6.88 Å and in none at 7.41 Å. The real crystal's pattern can be another.", "It isn't an altermagnet, since a translation takes one spin's atoms to the other's, which makes the two spins' bands the same at every k-point. None of the orders that were searched is one."]}}